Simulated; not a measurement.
{"material": "amorphous SiO₂/largely crystalline HfO₂ with an oxide layer of 50% Sc and 50% Te", "family": "dipole layers between amorphous silica and largely crystalline hafnia", "design": {"dopant": "Sc", "codopant": "Te", "share": 50}, "added_cations_1e14_per_cm2": {"Sc": 3.63, "Te": 3.63}, "method": "Learned potentials made this structure. NEP89 quenched the two films, and PET-MAD relaxed them, and then, with every mass set to 25 u, melted the middle of the stack at 5000 K, held it at 3200 K for 4.5 ps, cooled it to 1400 K in 9 ps and then to 100 K, and relaxed it. r²SCAN at 500 eV (PAW, Γ point, dipole correction) then relaxed it for up to 12 steps, towards 0.12 eV/Å. Atoms tagged 0 stayed where the potentials put them, and those tagged 2 moved as one body. The undoped stacks' and crystalline oxides' values were calculated beforehand in the DFT code, with the same PAW files. A threshold shift is the vacuum step of a blank, which is the same stack with a layer of HfO₂, less this stack's.", "check_against_measurements": "This method missed its check: for six elements, differences between mean shifts were 0.32 V off, where 0.25 was allowed and predicting no change gives 0.44. That supports a large change's direction, and not its size. The other quantities are unchecked. Measured with Sc alone, in other stacks: −0.05 V for a whole film of its oxide, with fixed charge taken out (Adachi et al., ECS Transactions 11(4), 157, 2007). No measured shift was compared for Te.", "limits": "There is no silicon channel, gate metal or fixed charge, and the layer was put at the interface by hand. The potentials have no explicit long-range electrostatics. PET-MAD's energies favour large dipoles more than r²SCAN's do, so it probably exaggerates differences between layers. The slab's free faces can set its gap. The melt's height is fixed by an assumed volume for each oxide, which the added thickness mostly repeats.", "note": "This is one small glass. Its step scatters from glass to glass by 0.6 to 1.2 V, depending on the layer, so only the mean of many is a prediction. A state's shares are as the DFT code divides it among the atoms, and another division would give other shares.", "zero_of_the_shifts": "The blank only adds HfO₂ to HfO₂, which should shift nothing, yet its vacuum step lies 0.26 ± 0.05 V from that of the stack with no layer, for an unknown cause. So the zero of these shifts is unsure by about that much, and those from the blank were mostly more negative than the measured ones.", "threshold_shift_of_all_cells_V": {"mean": -0.511, "standard_error": 0.065, "cells": 126, "mean_from_the_stack_with_no_layer": -0.248}, "r2SCAN": {"vacuum_step_hafnia_less_silica_eV": -0.432, "slab_gap_eV": 3.466, "highest_filled_state_shares": {"O": 0.93, "Si": 0.0, "Hf": 0.05, "Sc": 0.01, "Te": 0.01}, "lowest_empty_state_shares": {"O": 0.43, "Si": 0.02, "Hf": 0.0, "Sc": 0.08, "Te": 0.46}, "threshold_shift_V": -0.933, "largest_force_left_eV_per_angstrom": 0.107, "dopants": {"Sc": {"effective_coordination_number": 4.52, "oxygen_bond_angstrom": 2.051, "share_of_its_oxygens_on_Si": 0.4, "share_of_its_oxygens_on_Hf": 0.5}, "Te": {"effective_coordination_number": 3.09, "oxygen_bond_angstrom": 1.903, "share_of_its_oxygens_on_Si": 0.08, "share_of_its_oxygens_on_Hf": 0.69}}, "Si_O_Si_bridges": 45, "oxygens_on_one_Si": 7, "O_O_bonds": 0}, "structure_from_the_learned_potentials": {"cell_angstrom": [10.5, 10.5, 30.0], "elements": "O O O O O Si Si O Si Si Si Si O O O O O O Si O O O Si O Si Si O Si Si O O O O O O Si O O O O Si O O O O Si Si Si O O O Si Si Si O O O O O O O Si O O O Si O O Si Si O O Hf O O O Hf Hf O O O O Hf O O Hf O O Hf O Hf O O O Hf O O O O O Hf Hf O O O O O O O Hf O O O O O O O Hf Hf Hf Hf O O O O O Hf O O Hf Hf O O Hf Hf O O Hf Hf O Hf Hf O O O O O O O Sc Sc O Te O Sc O Sc O Te O Te O O O O Te", "tags": "0001110111010010110000111011001110100011000101001010110000100111100011111221121121211121112222111222211222222112111211222111222222121121121112211111111111111111111111", "positions_angstrom": [[0.65, 7.372, 8.951], [7.923, 1.244, 9.18], [8.606, 9.774, 6.166], [1.391, 4.53, 16.301], [3.041, 10.365, 11.097], [7.782, 6.842, 10.337], [7.054, 9.508, 6.609], [6.484, 7.341, 11.159], [8.285, 2.788, 9.507], [5.014, 7.559, 11.815], [3.577, 5.791, 7.542], [4.561, 0.098, 11.591], [9.646, 9.429, 8.474], [1.666, 3.479, 5.614], [8.973, 7.928, 10.455], [0.365, 2.667, 7.713], [4.062, 4.652, 11.341], [2.755, 9.45, 20.145], [6.63, 6.561, 7.345], [2.725, 1.775, 7.236], [2.504, 6.864, 6.942], [7.392, 6.573, 8.789], [4.218, 2.059, 14.132], [6.454, 4.648, 12.672], [10.216, 2.502, 11.895], [6.426, 0.661, 8.917], [5.574, 0.452, 10.322], [0.956, 5.339, 12.736], [10.016, 9.482, 6.906], [9.395, 3.806, 5.842], [8.366, 5.512, 11.041], [0.611, 3.684, 12.73], [4.996, 9.134, 12.216], [0.58, 0.2, 6.723], [8.714, 3.386, 12.668], [1.262, 1.297, 7.726], [8.175, 3.65, 8.155], [7.003, 2.709, 5.915], [7.136, 3.307, 10.533], [1.668, 5.709, 11.329], [0.353, 3.848, 6.566], [1.536, 0.612, 9.154], [5.041, 6.431, 7.633], [4.441, 3.679, 13.817], [3.737, 4.37, 6.796], [2.086, 5.846, 15.492], [5.783, 1.675, 6.225], [3.136, 2.977, 6.231], [9.675, 2.803, 10.359], [4.432, 2.27, 5.498], [4.539, 1.234, 12.744], [7.929, 3.869, 6.568], [3.105, 5.743, 10.563], [1.538, 0.277, 10.708], [6.676, 9.743, 8.182], [6.801, 7.912, 6.44], [5.627, 1.62, 7.859], [6.175, 0.134, 5.783], [1.436, 8.016, 18.089], [0.434, 5.36, 7.183], [0.163, 8.031, 6.489], [10.256, 8.534, 9.681], [0.542, 9.452, 10.789], [7.706, 3.795, 15.693], [4.75, 6.481, 13.047], [0.928, 6.899, 7.396], [2.892, 5.455, 8.973], [7.207, 5.324, 6.458], [7.681, 4.23, 11.758], [4.861, 4.838, 12.765], [3.846, 7.196, 10.729], [6.418, 6.744, 17.141], [1.509, 7.815, 20.114], [1.537, 0.178, 22.49], [10.281, 8.283, 24.5], [8.001, 4.757, 18.489], [8.171, 2.949, 19.726], [3.284, 1.595, 22.973], [8.756, 7.53, 15.897], [4.063, 2.966, 17.903], [6.786, 0.225, 24.444], [8.716, 7.441, 18.912], [10.282, 6.843, 22.976], [6.79, 6.495, 20.892], [3.488, 5.766, 16.254], [8.631, 10.224, 20.398], [5.033, 7.958, 22.686], [3.226, 6.854, 20.929], [1.21, 4.306, 20.54], [8.569, 10.082, 18.28], [5.034, 9.431, 24.074], [8.545, 5.429, 22.49], [3.284, 0.226, 24.446], [8.53, 7.955, 22.688], [1.484, 0.584, 20.162], [3.28, 1.491, 20.836], [2.668, 1.913, 14.571], [6.78, 8.284, 24.502], [5.033, 2.709, 22.682], [6.785, 5.474, 24.445], [5.034, 4.181, 24.073], [2.738, 4.427, 18.009], [9.348, 2.198, 18.391], [10.286, 5.474, 24.45], [3.284, 5.476, 24.447], [3.284, 8.285, 24.5], [8.545, 0.178, 22.49], [1.536, 5.428, 22.49], [10.286, 0.223, 24.447], [9.661, 0.878, 17.054], [10.202, 1.408, 20.861], [8.534, 2.706, 22.687], [6.116, 3.948, 20.171], [1.551, 5.682, 19.202], [10.381, 6.748, 20.923], [1.533, 7.956, 22.689], [9.651, 4.202, 20.409], [7.86, 8.28, 17.396], [3.282, 6.846, 22.975], [6.781, 6.845, 22.976], [1.534, 9.431, 24.075], [9.0, 9.102, 13.437], [3.497, 4.176, 20.297], [4.348, 5.722, 18.44], [5.038, 0.182, 22.489], [10.286, 3.034, 24.497], [8.534, 9.43, 24.075], [6.782, 3.035, 24.499], [1.537, 2.706, 22.686], [1.536, 4.18, 24.075], [8.608, 6.025, 20.205], [3.286, 3.034, 24.499], [6.963, 9.316, 20.618], [4.725, 2.521, 19.708], [6.783, 1.596, 22.974], [10.145, 2.104, 15.426], [7.856, 0.927, 16.11], [8.537, 4.18, 24.074], [4.93, 5.752, 20.4], [5.109, 7.897, 19.317], [6.012, 0.791, 17.005], [10.285, 1.593, 22.973], [5.035, 5.431, 22.488], [5.092, 0.571, 18.893], [5.121, 1.554, 15.394], [1.137, 0.343, 18.018], [0.13, 9.412, 20.34], [1.424, 7.314, 15.431], [6.051, 9.292, 16.971], [10.061, 7.845, 14.574], [8.279, 2.22, 14.536], [0.096, 9.622, 15.962], [1.736, 9.367, 16.85], [1.549, 2.976, 19.152], [1.208, 3.112, 14.787], [1.081, 1.59, 11.494], [5.027, 9.679, 20.379], [7.237, 1.47, 20.694], [8.3, 10.384, 12.337], [10.334, 6.326, 13.228], [4.704, 7.441, 17.511], [6.699, 2.503, 18.067], [9.65, 1.215, 12.842], [2.065, 5.178, 13.969], [7.161, 0.83, 13.447], [6.667, 4.288, 17.159]]}, "structure_after_r2SCAN": {"cell_angstrom": [10.5, 10.5, 30.0], "elements": "O O O O O Si Si O Si Si Si Si O O O O O O Si O O O Si O Si Si O Si Si O O O O O O Si O O O O Si O O O O Si Si Si O O O Si Si Si O O O O O O O Si O O O Si O O Si Si O O Hf O O O Hf Hf O O O O Hf O O Hf O O Hf O Hf O O O Hf O O O O O Hf Hf O O O O O O O Hf O O O O O O O Hf Hf Hf Hf O O O O O Hf O O Hf Hf O O Hf Hf O O Hf Hf O Hf Hf O O O O O O O Sc Sc O Te O Sc O Sc O Te O Te O O O O Te", "tags": "0001110111010010110000111011001110100011000101001010110000100111100011111221121121211121112222111222211222222112111211222111222222121121121112211111111111111111111111", "positions_angstrom": [[0.65, 7.372, 8.951], [7.923, 1.244, 9.18], [8.606, 9.774, 6.166], [1.457, 4.623, 16.132], [3.05, 10.326, 11.064], [7.782, 6.852, 10.331], [7.054, 9.508, 6.609], [6.491, 7.37, 11.143], [8.292, 2.784, 9.495], [5.023, 7.575, 11.806], [3.577, 5.791, 7.542], [4.557, 0.095, 11.574], [9.646, 9.429, 8.474], [1.666, 3.479, 5.614], [8.976, 7.932, 10.448], [0.365, 2.667, 7.713], [4.077, 4.677, 11.318], [2.872, 9.488, 19.887], [6.63, 6.561, 7.345], [2.725, 1.775, 7.236], [2.504, 6.864, 6.942], [7.392, 6.573, 8.789], [4.227, 2.076, 14.079], [6.467, 4.649, 12.642], [10.226, 2.494, 11.829], [6.426, 0.661, 8.917], [5.578, 0.442, 10.311], [0.952, 5.344, 12.62], [10.016, 9.482, 6.906], [9.395, 3.806, 5.842], [8.364, 5.514, 11.004], [0.629, 3.695, 12.614], [4.996, 9.145, 12.219], [0.58, 0.2, 6.723], [8.754, 3.395, 12.587], [1.262, 1.297, 7.726], [8.175, 3.65, 8.155], [7.003, 2.709, 5.915], [7.14, 3.302, 10.512], [1.656, 5.737, 11.226], [0.353, 3.848, 6.566], [1.536, 0.612, 9.154], [5.041, 6.431, 7.633], [4.452, 3.692, 13.78], [3.737, 4.37, 6.796], [2.176, 5.904, 15.3], [5.783, 1.675, 6.225], [3.136, 2.977, 6.231], [9.705, 2.798, 10.291], [4.432, 2.27, 5.498], [4.492, 1.265, 12.677], [7.929, 3.869, 6.568], [3.123, 5.764, 10.545], [1.551, 0.264, 10.703], [6.676, 9.743, 8.182], [6.801, 7.912, 6.44], [5.627, 1.62, 7.859], [6.175, 0.134, 5.783], [1.576, 8.068, 17.823], [0.434, 5.36, 7.183], [0.163, 8.031, 6.489], [10.26, 8.532, 9.679], [0.548, 9.444, 10.785], [7.738, 3.854, 15.491], [4.776, 6.493, 13.028], [0.928, 6.899, 7.396], [2.892, 5.455, 8.973], [7.207, 5.324, 6.458], [7.688, 4.237, 11.725], [4.876, 4.855, 12.744], [3.856, 7.218, 10.716], [6.534, 6.753, 16.893], [1.639, 7.838, 19.846], [1.667, 0.228, 22.225], [10.411, 8.333, 24.235], [8.166, 4.778, 18.249], [8.369, 2.948, 19.487], [3.414, 1.645, 22.708], [8.952, 7.509, 15.78], [4.214, 3.004, 17.693], [6.916, 0.275, 24.18], [8.83, 7.521, 18.748], [10.412, 6.893, 22.711], [6.918, 6.54, 20.631], [3.604, 5.783, 15.994], [8.738, 10.216, 20.156], [5.163, 8.008, 22.421], [3.367, 6.907, 20.667], [1.346, 4.372, 20.302], [8.638, 10.105, 18.025], [5.164, 9.481, 23.81], [8.674, 5.479, 22.226], [3.413, 0.275, 24.181], [8.66, 8.005, 22.424], [1.599, 0.61, 19.922], [3.391, 1.532, 20.58], [2.689, 1.934, 14.547], [6.91, 8.334, 24.238], [5.163, 2.759, 22.418], [6.915, 5.524, 24.18], [5.164, 4.23, 23.808], [2.874, 4.456, 17.776], [9.519, 2.18, 18.148], [10.416, 5.524, 24.185], [3.414, 5.526, 24.183], [3.414, 8.335, 24.236], [8.674, 0.228, 22.226], [1.666, 5.478, 22.226], [10.416, 0.273, 24.183], [9.772, 0.867, 16.802], [10.309, 1.454, 20.596], [8.664, 2.756, 22.423], [6.251, 4.0, 19.894], [1.702, 5.739, 18.957], [10.522, 6.766, 20.661], [1.663, 8.006, 22.424], [9.8, 4.232, 20.176], [7.963, 8.271, 17.204], [3.412, 6.896, 22.71], [6.911, 6.895, 22.711], [1.664, 9.48, 23.81], [8.895, 9.136, 13.396], [3.635, 4.218, 20.054], [4.467, 5.767, 18.184], [5.168, 0.232, 22.225], [10.415, 3.084, 24.232], [8.664, 9.479, 23.81], [6.912, 3.085, 24.234], [1.666, 2.756, 22.421], [1.666, 4.23, 23.81], [8.734, 6.042, 19.974], [3.416, 3.084, 24.235], [7.065, 9.341, 20.406], [4.866, 2.554, 19.501], [6.913, 1.646, 22.71], [10.177, 2.161, 15.222], [7.951, 0.916, 15.888], [8.667, 4.23, 23.81], [5.066, 5.795, 20.144], [5.236, 7.938, 19.038], [6.136, 0.783, 16.839], [10.415, 1.643, 22.708], [5.165, 5.481, 22.224], [5.225, 0.592, 18.698], [5.191, 1.554, 15.273], [1.267, 0.363, 17.758], [0.253, 9.445, 20.075], [1.554, 7.385, 15.188], [6.155, 9.297, 16.734], [10.144, 7.896, 14.396], [8.279, 2.248, 14.396], [0.239, 9.674, 15.697], [1.874, 9.41, 16.592], [1.676, 3.054, 18.904], [1.246, 3.182, 14.666], [1.111, 1.585, 11.482], [5.124, 9.692, 20.169], [7.364, 1.509, 20.441], [8.263, 10.381, 12.226], [10.33, 6.326, 13.112], [4.824, 7.472, 17.247], [6.863, 2.519, 17.849], [9.623, 1.181, 12.705], [2.108, 5.199, 13.796], [7.12, 0.882, 13.255], [6.765, 4.309, 17.004]]}, "run_times": ["melt and quench of 2 cells with the learned potential PET-MAD, 64 runs (166 atoms): 2,055 to 4,814 s each on 4 vCPUs (AMD EPYC, Intel Xeon).", "r²SCAN relaxation, 128 runs (166 atoms): 116 to 928 s each on 16 vCPUs (AMD EPYC, Intel Xeon).", "HSE06 single point, 4 runs (166 atoms): 445 to 542 s each on 16 vCPUs (AMD EPYC)."]}